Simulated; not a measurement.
{"formula": "BaFe2F7", "space_group": "P-1", "property": "Bader charges", "method": {"name": "r²SCAN+U (U = 2.5 eV on Fe), with Bader's analysis of the density", "program": "our DFT code", "known_error": "In our tests on over 100 crystals, our DFT code's and VASP's mean charges of an element differed by 0.01 e in the median, and by about 0.3 e at most, in perchlorates, where our DFT code's match a calculation with all the electrons."}, "notes": ["Sites are numbered by element in the order of the structure's list, and are given only where an element's atoms differ by 0.05 e or more.", "A Bader charge is not an oxidation state: in a salt it's usually smaller, and in an alloy it also counts how the atoms share the space.", "Our own script averages the atoms' charges, and gives any maximum of the density on a bond between two like atoms of a non-metal or metalloid to those atoms.", "The remaining notes are on the crystal's structure and ground state.", "In our tests on five chlorides and bromides, the gap in r²SCAN with a U was up to 1.5 eV too narrow. We have tested no fluoride, whose gap may be several eV too narrow.", "r²SCAN+U can choose the wrong magnetic order, or give one to a crystal that really has none.", "With a U, an order of the d orbitals can distort a crystal far more than it really does."], "caution": "The crystal's structure or ground state is in some doubt; see the notes after the results.", "values": {"mean_charges_e": {"Ba": 1.77, "Fe": 1.86, "F": -0.78}, "charges_of_unlike_sites_e": {"Fe1": 2.12, "Fe2": 1.6, "F1": -0.76, "F2": -0.76, "F3": -0.78, "F4": -0.79, "F5": -0.82, "F6": -0.81, "F7": -0.77}, "mean_basin_volumes_Å3": {"Ba": 23.6, "Fe": 8.4, "F": 13.5}}, "structure": {"cell": {"a": 5.656, "b": 7.354, "c": 7.408, "alpha": 85.14, "beta": 69.86, "gamma": 68.84}, "sites": [["Ba", "2i", 0.2411, 0.1939, 0.331], ["Fe", "2i", 0.123, 0.7932, 0.0785], ["Fe", "2i", 0.3909, 0.4158, 0.7002], ["F", "2i", 0.01, 0.5811, 0.1699], ["F", "2i", 0.0263, 0.9135, 0.3209], ["F", "2i", 0.2167, 0.0344, 0.9637], ["F", "2i", 0.2416, 0.6961, 0.8099], ["F", "2i", 0.2579, 0.532, 0.4642], ["F", "2i", 0.4823, 0.1603, 0.5905], ["F", "2i", 0.4941, 0.6866, 0.0575]], "relaxed_in": "r²SCAN+U (U = 2.5 eV on Fe)", "starting_structure": "a calculated one from the Open Quantum Materials Database"}, "ground_state": {"method": "r²SCAN+U", "program": "our DFT code", "energy_above_hull_meV_per_atom": 7, "magnetic_order": "ferrimagnetic", "kind_of_order_is_decided_in_this_method": false}, "notes_on_the_results": {"notes": ["The remaining notes are on the crystal's structure and ground state.", "The crystal's relaxation began in space group C2/c with 20 atoms in the primitive cell, and didn't keep that symmetry.", "Started from a learned potential's guess instead, DFT relaxes the crystal into another form, with space group C2 and 13.41 Å³ per atom, which is 5 meV per atom lower.", "The crystal lies 7 meV per atom above another structure of this formula, one from the Materials Project in space group P2_1/c."]}, "run_times": {"this_property": ["Our DFT code, r²SCAN+U single point with Bader charges (20 atoms, 168 k-points, spin-polarised): 2.7 min on 16 vCPUs (AMD EPYC)."]}}